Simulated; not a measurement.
{"formula": "KYCuS3", "space_group": "P2_1/m", "property": "optical response and colour of a metal", "method": {"name": "r²SCAN+rVV10", "program": "dft", "known_error": "In our tests on 21 metals, its reflectance near 633 nm missed the measured one by 4 percentage points in the median, but by 19 to 28 in copper, TiN and AuAl₂, and in an earlier test by 38 in VN."}, "notes": ["The spectrum is that of independent particles, without local fields or spin–orbit coupling. The free electrons' damping isn't calculated, but taken as 0.1 eV. The transitions between bands are smeared by 0.1 eV, and their lifetimes, which would smooth peaks and dips, are left out.", "A reflectance is a flat surface's at normal incidence, and the colour is that of its mirror reflection in daylight. They and ε are means over polarisations. The film is free-standing and has that mean ε, and the sunlight is AM1.5G. The sphere is far smaller than the wavelength, and a value for a range is a mean over photon energy. The dip is the lowest clear local minimum from 390 to 750 nm, and its place is only rough.", "The lowest plasmon is taken as the first energy at which ε₁ rises through zero with an ε₂ under 2, or under 5 if that zero is sharp. The strongest peak of energy loss can lie far higher."], "structure": {"cell": {"a": 8.561, "b": 3.923, "c": 9.039, "beta": 105.5}, "sites": [["K", "2e", 0.1979, 0.25, 0.2364], ["Y", "2e", 0.6711, 0.25, 0.1426], ["Cu", "2e", 0.0824, 0.25, 0.6048], ["S", "2e", 0.1103, 0.25, 0.8621], ["S", "2e", 0.5413, 0.25, 0.8345], ["S", "2e", 0.8164, 0.25, 0.4635]], "relaxed_in": "r²SCAN+rVV10", "starting_structure": "a calculated one from the Alexandria database"}, "values": {"unscreened_plasma_energy_of_free_electrons_eV": 1.59, "least_unscreened_plasma_energy_over_polarisations_eV": 0.55, "polarisation_of_plasmon_and_onset": "in the direction in which the crystal conducts best", "lowest_plasmon_eV": 1.25, "interband_onset_eV": null, "width_of_clear_window_above_plasmon_eV": 0.59, "reflectance_percent": {"450 nm": 14, "550 nm": 13, "633 nm": 13, "650 nm": 13}, "permittivity_at_633_nm": {"ε1": 4.1, "ε2": 1.5}, "dip_in_reflectance": {"wavelength_nm": 510, "reflectance_percent": 9}, "interband_ε2": {"0.5 eV": 6.7, "0.75 eV": 4.1, "1 eV": 1.9, "1.25 eV": 1.0, "1.5 eV": 0.98, "2 eV": 1.5, "3 eV": 0.4, "5 eV": 4.0}, "colour_CIELAB": {"L*": 42, "a*": 7, "b*": -2, "C*": 7}, "sunlight_absorbed_by_an_opaque_piece_percent": 81, "daylight_through_a_10_nm_film_percent": 83, "width_of_hyperbolic_range_eV": 0.16, "absorption_of_a_small_sphere_in_water_um2_per_um3": {"400 to 700 nm": 4.0, "700 to 1350 nm": 8.0}, "mean_interband_ε2_from_800_to_2500_nm": 2.6}, "ground_state": {"method": "r²SCAN+rVV10", "program": "dft", "energy_above_hull_meV_per_atom": 89, "magnetic_order": "none"}, "notes_on_the_results": {"notes": ["The free electrons' plasma energy is 1.59 eV (2.4 along b, 1.3 at 41° from c and 0.5 at 26° from a). The plasmon is given for light polarised in the direction in which the crystal conducts best. With the transitions between bands, the lowest plasmon lies at 1.25 eV, where that polarisation's ε₁ rises through zero and ε₂, with the free electrons' part, is 1.3.", "Up to 8 eV, the mean ε₂ of the transitions between bands has local peaks of 2.0 at 2.2 eV, 3.7 at 3.6 eV, 4.2 at 4.9 eV and 6.1 at 7.1 eV. For light polarised in the direction in which the crystal conducts best, the ε₂ of the transitions between bands is already over 1 at 0.3 eV, the lowest energy that is looked at, so no onset is given. But it falls under 1 higher up. Counting only energies below 5 eV, it stays there longest from 2.44 eV, and that stretch ends at 3.34 eV. It stays under 1 from the plasmon up to 1.84 eV, which is a clear window of 0.59 eV.", "At 633 nm, depending on the polarisation, the reflectance runs from 8 to 16%, a contrast of 8 points.", "Between 0.5 and 5 eV, a small sphere of it in water absorbs with its most prominent peak at 0.88 eV, where its cross-section for each volume is 25 μm² per μm³ and ε is −2.5 + 2.0i for the polarisation that absorbs most. By 5 eV that cross-section has risen further, to 32. The sphere's plasmon needs ε₁ near −3.5 and a small ε₂.", "From 0.45 eV to 0.61 eV the crystal is hyperbolic: ε₁ is negative for one polarisation and positive for another, and in both larger in size than ε₂. The loss matters least at 0.52 eV, where ε is −20 + 9.0i along b and 5.4 + 3.9i at 25° from a. Its lower end is set by the positive ε₁, and just beyond it ε is 4.2 + 4.3i at 23° from a. Its upper end is set by the positive ε₁, and just beyond it ε is 5.3 + 5.5i at 25° from a."]}, "run_times": {"this_property": ["r²SCAN+rVV10 single point with independent-particle optics (12 atoms, 210 k-points, 105-point k-mesh for the optics, 150 bands, k·p interpolation between the k-points): 41 s on 16 vCPUs (Intel Xeon)."]}}